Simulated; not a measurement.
{"material": "amorphous Al₅₄Ba₂₅Si₁₆Sr₅ oxide", "nominal_atomic_percent": {"Al": 22.22, "Ba": 10.29, "O": 58.85, "Si": 6.58, "Sr": 2.06}, "how_its_cells_were_made": "The learned potential PET-MAD-S 1.6 cooled 6 melts of about 99 atoms (starting temperature 3300 to 4200 K) at 73 to 93 K/ps, with its pressure corrected to DFT's, to 45% of their starting temperature, and then to 300 K in a few ps. VASP, in r²SCAN+rVV10 without spin, then relaxed each glass's atoms and volume at 0 K. Springs kept the hot anions from pairing. So fast a quench leaves more disorder than a real glass has, and the composition may really crystallise or unmix.", "cell": "Number 1 of 6. One cell's values scatter about the glass's.", "atoms_in_the_cell": {"Al": 22, "Ba": 10, "O": 59, "Si": 7, "Sr": 2}, "structure": {"method": "A learned potential's quench, last relaxed in r²SCAN+rVV10 by our DFT code.", "cubic_cell_side_angstrom": 11.314, "positions_angstrom": {"Al": [[3.83, 6.47, 10.94], [3.06, 3.49, 10.87], [5.78, 4.08, 0.41], [5.29, 9.34, 5.37], [9.57, 6.56, 2.63], [11.18, 3.63, 10.24], [3.8, 2.32, 2.21], [11.1, 1.39, 1.38], [3.54, 7.16, 2.58], [1.15, 0.87, 6.18], [4.49, 10.32, 2.53], [5.32, 3.5, 4.52], [6.36, 10.26, 8.16], [10.04, 6.42, 10.59], [6.68, 0.46, 4.19], [2.25, 8.53, 4.43], [10.64, 9.42, 3.74], [9.09, 8.51, 8.72], [0.14, 9.41, 6.75], [1.93, 0.15, 3.42], [4.44, 9.39, 10.89], [0.66, 3.56, 7.28]], "Ba": [[10.51, 6.48, 5.91], [4.45, 1.77, 7.08], [3.62, 5.95, 6.23], [3.28, 8.93, 7.98], [1.55, 0.73, 9.6], [6.01, 1.0, 10.94], [8.88, 3.22, 4.97], [1.21, 4.21, 3.12], [1.0, 8.61, 0.77], [7.36, 8.23, 0.59]], "O": [[2.35, 0.35, 5.06], [2.9, 6.58, 9.41], [6.66, 8.28, 5.5], [5.48, 7.18, 7.59], [0.34, 6.77, 9.98], [1.24, 5.24, 7.83], [9.82, 4.72, 10.34], [9.91, 4.89, 3.01], [5.01, 7.72, 10.93], [1.55, 4.45, 10.32], [5.28, 2.7, 1.37], [6.97, 3.47, 10.63], [2.58, 2.96, 1.13], [6.67, 5.31, 1.29], [4.99, 4.0, 6.16], [3.38, 8.95, 2.77], [1.18, 8.35, 5.87], [7.01, 0.56, 8.45], [8.27, 0.38, 4.98], [10.81, 1.13, 5.51], [8.42, 2.66, 7.62], [7.15, 0.47, 2.52], [10.97, 0.03, 0.18], [10.48, 8.4, 7.72], [9.32, 0.08, 7.39], [1.07, 9.8, 3.47], [2.75, 9.7, 10.57], [9.47, 1.52, 2.07], [10.26, 9.92, 5.43], [3.49, 0.49, 2.51], [10.49, 7.72, 3.55], [5.15, 6.65, 2.97], [2.32, 6.81, 3.82], [6.59, 4.56, 3.83], [11.28, 2.85, 8.74], [4.33, 4.77, 10.96], [5.24, 10.1, 0.99], [9.54, 9.7, 9.94], [5.31, 10.08, 9.52], [8.07, 6.47, 6.95], [0.86, 1.27, 2.69], [7.52, 8.91, 7.93], [9.2, 1.08, 9.77], [3.58, 2.22, 9.81], [8.38, 10.99, 0.49], [5.53, 10.42, 3.99], [9.51, 10.25, 2.7], [1.0, 10.81, 7.35], [3.74, 8.61, 5.4], [11.19, 4.05, 5.82], [1.83, 2.26, 6.98], [3.78, 3.31, 3.66], [8.71, 7.13, 9.73], [7.83, 6.84, 2.91], [6.04, 1.93, 4.77], [9.9, 6.94, 0.93], [11.12, 2.8, 0.42], [2.84, 6.72, 1.04], [5.31, 10.4, 6.78]], "Si": [[6.54, 5.85, 2.84], [8.64, 0.13, 2.08], [9.57, 11.1, 10.68], [1.49, 5.8, 9.34], [8.5, 1.22, 8.26], [6.9, 7.57, 6.93], [9.61, 0.09, 5.79]], "Sr": [[8.79, 3.73, 1.05], [7.74, 4.76, 8.74]]}}, "density": {"method": "The volume that VASP's r²SCAN+rVV10 gave after the learned potential's quench.", "known_error": "It was 4% from the measured density (root mean square) in 45 oxide glasses and dense films.", "g_per_cm3": 3.76}, "thermal_conductivity": {"method": "Calculated by the harmonic theory of Allen and Feldman, in r²SCAN+rVV10 without spin, by our plane-wave PAW DFT code. That relaxed the cell's atoms again at its volume, to 0.003 eV/Å, and found its force constants by perturbation theory, at 500 eV and Γ. They were interpolated to 4×4×4 wavevectors, with the long-ranged forces of the Born charges. A mode's diffusivity sums its couplings to the others by the heat flux, and we gave that sum's delta function a Gaussian's standard deviation of 1.2 meV, which is four spacings of the lower half of the modes. The modes have Bose–Einstein statistics, and the structure is frozen at every temperature. Anharmonicity, the long free paths of sound waves, any electrons' heat and a film's interfaces are left out.", "known_error": "It usually reads low, and it failed its check on films. For about 55 bulk oxide glasses at room temperature, it gave a median 0.8 of the measured value, and 0.65 to 1.1 for eight in ten. About a quarter of those were measured as diffusivities, which we multiplied by our own heat capacities. For 19 oxide and nitride films the median was 0.8 too, but that range was 0.5 to 1.6, and it predicted the changes between one laboratory's films no better than assuming none. In–Zn and In–Ga–Zn oxides read 0.45 to 0.75, and no oxide of Hf or Zr could be checked. Other temperatures are nearly unchecked, and the cold values can be much lower still, as Si₃N₄'s was at 100 K.", "at_300_k_w_per_m_k": 0.71, "along_x_y_and_z_at_300_k_w_per_m_k": [0.7, 0.662, 0.768], "by_temperature_w_per_m_k": {"100 K": 0.349, "150 K": 0.49, "200 K": 0.589, "250 K": 0.659, "300 K": 0.71, "400 K": 0.776, "500 K": 0.814, "600 K": 0.837}}, "dielectric_response": {"method": "Perturbation theory in r²SCAN+rVV10 by our DFT code, on a shifted 2×2×2 mesh, with the ions' part from the harmonic modes at Γ. One soft mode can dominate that part in a cell.", "known_error": "These weren't themselves checked against measurements. In 356 oxide cells both constants were a median 2% above those of a method in VASP, whose static constant erred by about 25% against measured oxides. That one was 1.6 to 1.8 times too high for five of nine films with much La or Zr, and only 0.4 to 0.6 of the four highest measured constants, those of Nb₂O₅, SrTa₂O₆, LaLuO₃ and a bismuth borate.", "electronic_dielectric_constant": 2.8, "static_dielectric_constant": 9.78, "mean_born_charges_e": {"Al": 2.57, "Ba": 2.62, "O": -1.85, "Si": 3.09, "Sr": 2.43}}, "run_times": ["r²SCAN+rVV10 relaxation, perturbation theory with a field and Allen–Feldman sums in our DFT code (100 atoms): 444 s on 16 vCPUs (AMD EPYC)."]}